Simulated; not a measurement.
{"film": "amorphous SiO₂", "guest": "Ti", "charge": "+1", "method": "Plane-wave PAW DFT in our DFT code, at Γ, in fixed periodic cells with one added atom of the guest. Many starts were proposed by a learned potential, and r²SCAN found every structure here, with a cutoff of 330 eV, coarse grids and a held total spin. Energies are single points at those structures, with a free spin and the program's search for lower electronic states, in r²SCAN, r²SCAN+rVV10 and PBEsol at 570 eV, and in HSE06 and DD-PBE0 at 510 eV. (The cutoffs are smooth, and the program's warnings quote their upper ends, 10% higher.) Another method may prefer another site, spin or path than r²SCAN's. DD-PBE0 is PBE0 with 1/ε∞ of exact exchange, here 0.47. A full shell with a wide gap was tested for a magnetic state only in r²SCAN. There is no spin–orbit coupling, and no thermal or zero-point term. A cell's highest filled and lowest empty Kohn–Sham levels are given where they lie at the guest, shifted for its images, which can put them outside the gap.", "cells": "The film is modelled by 6 periodic cells, with no surface, which were chosen from 12 for a low energy, a wide gap and few dangling bonds. First the learned potential PET-MAD-S 1.6 quenched them from the melt at a median rate of about 80 K/ps, with springs to keep hot anions from pairing. r²SCAN, in an earlier build of our DFT code, then aged each by keeping whichever of over 100 local disturbances lowered it, and r²SCAN+rVV10 relaxed it to zero stress. This record uses 4 of them.", "check_against_measurements": "This missed its check. In SiO₂, r²SCAN's barriers of Na⁺ and Cu⁺ are 32% and 19% under those from transit times in thermal oxide: 0.66 eV (Stagg, Appl. Phys. Lett., 1977) and 0.93 ± 0.2 eV (Shacham-Diamand et al., J. Electrochem. Soc., 1993, where the charge is our assumption). Ag⁺'s and Cs⁺'s are 56% and 35% under measurements that may include an ion's injection or its release from a trap.", "known_errors": "Cells' barriers scatter by a median 21% of their mean. A missed chain leaves a barrier too high, and a missed site too low. Searched twice as hard from another seed, 11 barriers under 2.8 eV moved by a mean of 7% (37% at worst). Higher ones are usually too high: 11 moved by a mean of 12% (39% at worst), mostly downwards. The RPA, at r²SCAN's structures, differed from 113 full shells' barriers by a mean of 4%, and VASP's r²SCAN from 14 barriers by 1%. In cells four times as large, 9 barriers at charge +1 moved by a mean of 1.4%, and 3 other saddles weren't found again. Real films have rarer and deeper traps, and other defects, than a few small cells do.", "film_alone": {"atoms_in_a_cell": {"O": 72, "Si": 36}, "density_g_per_cm3": 2.24, "r²SCAN_permittivity_at_Γ_as_a_median_of_three_cells": {"static": 3.82, "optical": 2.14}, "gap_at_Γ_eV": {"r²SCAN": 6.39, "r²SCAN+rVV10": 6.27, "PBEsol": 5.66, "HSE06": 7.5, "DD-PBE0": 10.58}}, "definitions": "A cell's barrier is the highest top on the lowest chain of hops found that takes the guest from its lowest site to a site at least 10 Å away, and counts from the lowest site. The search, in r²SCAN, pulled the guest from the low sites in many directions, ran elastic bands between some of them, converged the saddles that mattered, and relaxed to both sides of each. The other methods were run only at the first site and r²SCAN's one or two highest tops, so they can miss their own highest. It's that atom's own barrier, with no field and no other defect. The charge is the whole cell's, and the barrier has no correction for its images. The film's strain energy is that of its atoms as they stand, with the guest taken away, over the untouched film. Its lasting change compares the last site with the first, each emptied and relaxed. Two of the film's atoms count as bonded up to 0.33 Å over their covalent radii's sum, unless both are Si, Ge, B or P and they share two or more N, O or C neighbours. A bond is listed as broken or made only if their distance also changes by over 0.5 Å, and a metal's contacts with metals, Si or Ge aren't listed.", "this_charge's_mean_energy_over_the_stablest_at_mid-gap_eV": {"r²SCAN": 0.0, "HSE06": 0.0}, "mean_barrier_eV": {"r²SCAN": 2.66, "r²SCAN+rVV10": 2.62, "PBEsol": 2.53, "HSE06": 2.81, "DD-PBE0": 2.86}, "methods_spread_percent_of_r²SCAN's": 12, "methods_agree_on_the_cells'_order": true, "rates": {"about": "log₁₀ of the rate a second of such a move, from each method's mean barrier, with an assumed prefactor of 10¹³ a second, no field, and the film and the charge unchanged. An error of 0.2 eV is 1.5 powers of ten at 400 °C.", "100 °C": {"r²SCAN": -22.9, "r²SCAN+rVV10": -22.4, "PBEsol": -21.2, "HSE06": -25.0, "DD-PBE0": -25.6, "r²SCAN's_slowest_and_fastest_cells": [-34.8, -12.0]}, "400 °C": {"r²SCAN": -6.9, "r²SCAN+rVV10": -6.6, "PBEsol": -5.9, "HSE06": -8.0, "DD-PBE0": -8.4, "r²SCAN's_slowest_and_fastest_cells": [-13.5, -0.9]}}, "by_cell": {"cell 1": {"search": "16 paths that a learned potential proposed, 2461 pulls (230 of them drawing together atoms of the film that had lost a bond) and 60 bands met 700 sites and 134 converged saddles, in 75,991 force calls, of which the last 14,615 gained little or nothing. It had gone on from a lower site that was found after it first ended.", "barrier_eV": {"r²SCAN": 3.54, "r²SCAN+rVV10": 3.46, "PBEsol": 3.03, "HSE06": 3.62, "DD-PBE0": 3.89}, "r²SCAN": {"lowest_site": {"film's_bonds_changed": {"broken": {"Si–O": 3}, "made": {"Si–O": 1, "Si–Si": 1}}, "neighbours_Å": "O 1.81, O 1.84, O 2.12, O 2.20", "guest's_Bader_charge_e": 1.99, "cell's_moment_μB": 1.0, "guest's_Hirshfeld_moment_μB": 0.94, "highest_filled_level": {"over_the_film's_valence_edge_eV": 1.7, "share_on_the_guest": 0.86}, "lowest_empty_level": {"over_the_film's_valence_edge_eV": 3.69, "share_on_the_guest": 0.79}, "film's_strain_energy_eV": 8.76, "atoms_within_3.6_Å_of_the_guest_xyz": "O -0.28 1.71 -0.51; O 0.85 -1.31 -0.97; O -1.75 -1.17 0.20; O -0.62 -0.24 2.10; Si -1.85 -1.33 1.84; Si 0.32 -2.76 -1.52; Si -2.39 -1.71 -1.29; O -2.51 -0.31 -2.07; O 1.14 1.43 2.79; Si -0.71 3.13 -1.20; O -1.22 -2.57 -1.98; Si -0.06 0.58 3.44"}, "highest_top": {"distance_from_the_lowest_site_Å": 2.5, "film's_bonds_changed_since_then": {"broken": {"Si–Si": 1}, "made": {"Si–O": 2}}, "neighbours_Å": "O 1.80, O 2.00, O 2.09, O 2.15, O 2.25", "guest's_Bader_charge_e": 1.98, "cell's_moment_μB": 1.0, "guest's_Hirshfeld_moment_μB": 0.91, "highest_filled_level": {"over_the_film's_valence_edge_eV": 1.8, "share_on_the_guest": 0.59}, "lowest_empty_level": {"over_the_film's_valence_edge_eV": 3.33, "share_on_the_guest": 0.78}, "film's_strain_energy_eV": 10.53, "atoms_within_3.6_Å_of_the_guest_xyz": "O 1.47 1.03 0.07; O 0.25 -1.83 0.79; O 0.01 -1.36 -1.59; O -1.73 0.31 -1.23; O -1.24 1.77 0.63; Si -1.16 -0.64 -2.50; Si -2.26 1.76 -0.68; Si 0.39 -2.87 -0.68; Si 1.53 2.48 -0.70; O 0.77 2.18 -2.09; Si 0.43 -2.29 2.37; Si -0.48 3.12 1.31; O 2.05 -2.82 -0.76; O 0.67 3.50 0.25; O -0.43 0.34 -3.55"}, "hops": [{"top_eV": 2.68, "top_is": "the highest point of a pull or a band, as no saddle converged", "neighbours_at_the_top_Å": "O 1.79, O 2.01, O 2.06, O 2.38, O 2.51", "next_site_eV": 1.6, "neighbours_there_Å": "O 1.81, O 1.81, O 2.11, O 2.18", "guest_moves_Å": 0.5, "film's_largest_move_Å": 2.2, "lesser_sites_passed": 7}, {"top_eV": 3.54, "neighbours_at_the_top_Å": "O 1.80, O 2.00, O 2.09, O 2.15, O 2.25", "next_site_eV": 1.62, "neighbours_there_Å": "O 1.81, O 1.84, O 2.09, O 2.15", "guest_moves_Å": 0.2, "film's_largest_move_Å": 1.5, "lesser_sites_passed": 8}, {"top_eV": 2.39, "neighbours_at_the_top_Å": "O 1.81, O 1.82, O 2.15, O 2.34, Si 3.08", "next_site_eV": 1.65, "neighbours_there_Å": "O 1.78, O 2.17, O 2.22, Si 2.39, O 2.56", "guest_moves_Å": 0.7, "film's_largest_move_Å": 1.6, "lesser_sites_passed": 2}, {"top_eV": 2.72, "top_is": "the highest point of a pull or a band, as no saddle converged", "neighbours_at_the_top_Å": "O 2.20, O 2.27", "next_site_eV": 2.13, "neighbours_there_Å": "O 2.13, O 2.21, O 2.24, O 2.35", "guest_moves_Å": 4.4, "film's_largest_move_Å": 1.3, "lesser_sites_passed": 10}, {"top_eV": 2.8, "top_is": "the highest point of a pull or a band, as no saddle converged", "neighbours_at_the_top_Å": "O 2.08, O 2.29, O 2.68", "next_site_eV": 2.17, "neighbours_there_Å": "O 2.15, O 2.21, O 2.25", "guest_moves_Å": 3.7, "film's_largest_move_Å": 0.3, "lesser_sites_passed": 2}, {"top_eV": 2.67, "neighbours_at_the_top_Å": "O 2.30, O 2.78", "next_site_eV": 1.98, "neighbours_there_Å": "O 2.37, O 2.40, O 2.41, O 2.46", "guest_moves_Å": 5.9, "film's_largest_move_Å": 0.5, "lesser_sites_passed": 1}], "film's_bonds_changed_at_the_end": {"broken": {"Si–O": 1, "Si–Si": 1}, "made": {"Si–O": 3}}, "lasting_change_in_the_film_eV": -7.97}}, "cell 2": {"search": "487 pulls and 18 bands met 219 sites and 37 converged saddles, in 16,869 force calls, of which the last 4,010 gained little or nothing. It had gone on from a lower site that was found after it first ended.", "barrier_eV": {"r²SCAN": 2.43, "r²SCAN+rVV10": 2.39, "PBEsol": 2.48, "HSE06": 2.54, "DD-PBE0": 2.36}, "r²SCAN": {"lowest_site": {"film's_bonds_changed": {"broken": {"Si–O": 2}}, "neighbours_Å": "O 1.80, O 1.82, O 2.11, Si 2.60", "guest's_Bader_charge_e": 1.88, "cell's_moment_μB": 1.0, "guest's_Hirshfeld_moment_μB": 0.88, "highest_filled_level": {"over_the_film's_valence_edge_eV": 1.82, "share_on_the_guest": 0.8}, "lowest_empty_level": {"over_the_film's_valence_edge_eV": 3.33, "share_on_the_guest": 0.37}, "film's_strain_energy_eV": 9.18, "atoms_within_3.6_Å_of_the_guest_xyz": "O 1.03 -1.34 0.62; O -0.57 1.56 0.75; O -1.85 -0.74 -0.71; Si 1.16 0.42 -2.30; Si -1.92 2.39 0.36; Si 2.06 -1.42 1.87; Si -2.64 0.37 -1.74; O -2.37 1.82 -1.11; Si -2.62 -2.10 -0.09; O 2.73 0.07 1.99; O -1.68 -2.87 0.98"}, "highest_top": {"distance_from_the_lowest_site_Å": 3.1, "film's_bonds_changed_since_then": {"made": {"Si–O": 2}}, "neighbours_Å": "O 2.15, O 2.17, O 2.35, O 2.38, Si 2.61, O 2.65", "guest's_Bader_charge_e": 1.32, "cell's_moment_μB": 3.0, "guest's_Hirshfeld_moment_μB": 2.11, "highest_filled_level": {"over_the_film's_valence_edge_eV": 2.98, "share_on_the_guest": 0.82}, "lowest_empty_level": {"over_the_film's_valence_edge_eV": 4.23, "share_on_the_guest": 0.31}, "film's_strain_energy_eV": 3.14, "atoms_within_3.6_Å_of_the_guest_xyz": "O 0.40 -0.72 1.99; O 0.64 1.92 0.79; O -1.96 -0.50 1.19; O -1.29 -1.81 -0.87; Si 1.48 -1.98 0.83; O 2.10 1.23 -1.03; Si -1.03 -0.16 2.55; Si -2.23 -1.96 0.48; Si 2.05 2.39 0.13; O 1.00 -2.97 -0.44; Si -0.09 -2.73 -1.61; O -1.01 1.47 2.68; O 2.96 -1.40 0.46; O -0.97 2.40 -2.12; Si -0.23 2.70 1.97; O 0.33 -1.89 -2.91"}, "hops": [{"top_eV": 1.26, "neighbours_at_the_top_Å": "O 1.76, O 2.15, O 2.34, Si 2.53, O 2.60", "next_site_eV": 0.51, "neighbours_there_Å": "O 1.80, O 2.16, O 2.28, O 2.28, Si 2.67", "guest_moves_Å": 3.0, "film's_largest_move_Å": 1.5, "lesser_sites_passed": 1}, {"top_eV": 2.43, "neighbours_at_the_top_Å": "O 2.15, O 2.17, O 2.35, O 2.38, Si 2.61, O 2.65", "next_site_eV": 1.38, "neighbours_there_Å": "O 2.23, O 2.25, O 2.33", "guest_moves_Å": 4.1, "film's_largest_move_Å": 1.3, "lesser_sites_passed": 2}, {"top_eV": 1.89, "neighbours_at_the_top_Å": "O 2.36, O 2.37, O 2.74, O 2.75", "next_site_eV": 1.19, "neighbours_there_Å": "O 2.28, O 2.30, O 2.30, O 2.37", "guest_moves_Å": 4.0, "film's_largest_move_Å": 0.7, "lesser_sites_passed": 3}, {"top_eV": 1.85, "neighbours_at_the_top_Å": "O 2.30, O 2.49, O 2.66", "next_site_eV": 1.25, "neighbours_there_Å": "O 2.25, O 2.26, O 2.31, O 2.38", "guest_moves_Å": 4.9, "film's_largest_move_Å": 0.3, "lesser_sites_passed": 3}, {"top_eV": 1.74, "neighbours_at_the_top_Å": "O 2.29, O 2.63, O 2.64, O 2.74", "next_site_eV": 1.56, "neighbours_there_Å": "O 2.07, O 2.17, O 2.34, O 2.46", "guest_moves_Å": 2.4, "film's_largest_move_Å": 0.2, "lesser_sites_passed": 1}, {"top_eV": 1.88, "neighbours_at_the_top_Å": "O 2.32, O 2.37, O 2.67, O 2.75", "next_site_eV": 1.58, "neighbours_there_Å": "O 2.23, O 2.28, O 2.31, O 2.50", "guest_moves_Å": 3.0, "film's_largest_move_Å": 0.9, "lesser_sites_passed": 2}], "film's_bonds_changed_at_the_end": {"made": {"Si–O": 2}}, "lasting_change_in_the_film_eV": 0.0}}, "cell 3": {"search": "10 paths that a learned potential proposed, 253 pulls and 15 bands met 178 sites and 51 converged saddles, in 11,548 force calls, of which the last 3,638 gained little or nothing.", "barrier_eV": {"r²SCAN": 1.85, "r²SCAN+rVV10": 1.82, "PBEsol": 1.97, "HSE06": 2.04, "DD-PBE0": 1.89}, "r²SCAN": {"lowest_site": {"film's_bonds_changed": {"broken": {"Si–O": 2}}, "neighbours_Å": "O 1.80, O 1.81, O 2.17, O 2.17", "guest's_Bader_charge_e": 1.98, "cell's_moment_μB": 1.0, "guest's_Hirshfeld_moment_μB": 0.92, "highest_filled_level": {"over_the_film's_valence_edge_eV": 1.79, "share_on_the_guest": 0.82}, "lowest_empty_level": {"over_the_film's_valence_edge_eV": 3.74, "share_on_the_guest": 0.79}, "film's_strain_energy_eV": 9.92, "atoms_within_3.6_Å_of_the_guest_xyz": "O 1.73 -0.46 -0.23; O -1.00 -1.03 1.09; O -0.76 0.57 -1.95; O -0.05 2.15 -0.28; Si -0.60 2.24 -1.85; Si 2.59 -1.84 -0.11; Si 1.33 2.98 0.23; O -2.95 -0.68 -1.25; O 0.75 0.84 3.10; Si -2.10 -0.26 -2.56; Si -1.70 -1.70 2.40; O 2.50 2.29 -0.60; O 2.07 -2.58 1.23"}, "highest_top": {"distance_from_the_lowest_site_Å": 9.5, "film's_bonds_changed_since_then": {"made": {"Si–O": 2}}, "neighbours_Å": "O 2.15, O 2.17, O 2.17, O 2.30, O 2.46", "guest's_Bader_charge_e": 1.28, "cell's_moment_μB": 3.0, "guest's_Hirshfeld_moment_μB": 2.14, "highest_filled_level": {"over_the_film's_valence_edge_eV": 3.79, "share_on_the_guest": 0.45}, "lowest_empty_level": {"over_the_film's_valence_edge_eV": 4.52, "share_on_the_guest": 0.45}, "film's_strain_energy_eV": 2.0, "atoms_within_3.6_Å_of_the_guest_xyz": "O -1.06 1.52 1.10; O -1.31 -1.73 -0.11; O 0.07 0.64 -2.08; O 1.52 1.45 0.94; O 0.72 -1.73 -1.60; Si 0.29 1.89 1.99; Si -0.32 -2.82 -0.92; Si 0.47 -0.74 -2.91; O -0.53 2.90 -1.04; Si -1.89 2.56 -0.15; O -2.74 1.42 -1.02; Si 0.22 2.29 -2.31; Si -2.52 -2.17 0.97; O -2.86 -0.94 1.94"}, "hops": [{"top_eV": 0.57, "neighbours_at_the_top_Å": "O 1.79, O 1.81, O 2.17, O 2.19, Si 3.23", "next_site_eV": 0.23, "neighbours_there_Å": "O 1.82, O 1.83, O 2.19, O 2.27, Si 2.58", "guest_moves_Å": 0.1, "film's_largest_move_Å": 1.6}, {"top_eV": 1.63, "neighbours_at_the_top_Å": "O 2.28, O 2.28", "next_site_eV": 1.12, "neighbours_there_Å": "O 2.20, O 2.21, O 2.50", "guest_moves_Å": 5.5, "film's_largest_move_Å": 1.6, "lesser_sites_passed": 2}, {"top_eV": 1.42, "neighbours_at_the_top_Å": "O 2.40, O 2.56, O 2.69", "next_site_eV": 1.13, "neighbours_there_Å": "O 2.21, O 2.25, O 2.38", "guest_moves_Å": 2.7, "film's_largest_move_Å": 0.3}, {"top_eV": 1.27, "neighbours_at_the_top_Å": "O 2.18, O 2.23, O 2.74", "next_site_eV": 0.99, "neighbours_there_Å": "O 2.23, O 2.24, O 2.30, O 2.31", "guest_moves_Å": 1.6, "film's_largest_move_Å": 0.3}, {"top_eV": 1.24, "neighbours_at_the_top_Å": "O 2.24, O 2.26, O 2.28, O 2.39, O 2.70", "next_site_eV": 1.68, "neighbours_there_Å": "O 2.18, O 2.22, O 2.28, O 2.29, O 2.56, Si 2.58", "guest_moves_Å": 1.7, "film's_largest_move_Å": 0.3, "lesser_sites_passed": 1}, {"top_eV": 1.85, "neighbours_at_the_top_Å": "O 2.15, O 2.17, O 2.17, O 2.30, O 2.46", "next_site_eV": 0.67, "neighbours_there_Å": "O 1.77, O 2.18, O 2.20, O 2.39, Si 2.49", "guest_moves_Å": 1.1, "film's_largest_move_Å": 1.2}], "film's_bonds_changed_at_the_end": {"broken": {"Si–O": 1}, "made": {"Si–O": 2}}, "lasting_change_in_the_film_eV": 0.0}}, "cell 4": {"search": "13 paths that a learned potential proposed, 866 pulls (102 of them drawing together atoms of the film that had lost a bond) and 25 bands met 378 sites and 91 converged saddles, in 31,795 force calls, of which the last 5,388 gained little or nothing.", "barrier_eV": {"r²SCAN+rVV10": 2.8, "PBEsol": 2.62, "HSE06": 3.01, "DD-PBE0": 3.31}, "r²SCAN": {"lowest_site": {"film's_bonds_changed": {"broken": {"Si–O": 3}, "made": {"Si–O": 1, "Si–Si": 1}}, "neighbours_Å": "O 1.79, O 1.82, O 2.23, O 2.30, O 2.50, O 2.71", "cell's_moment_μB": 1.0, "guest's_Hirshfeld_moment_μB": 0.89, "highest_filled_level": {"over_the_film's_valence_edge_eV": 2.29, "share_on_the_guest": 0.81}, "lowest_empty_level": {"over_the_film's_valence_edge_eV": 3.66, "share_on_the_guest": 0.79}, "film's_strain_energy_eV": 9.18, "atoms_within_3.6_Å_of_the_guest_xyz": "O 1.14 1.16 -0.75; O -0.06 -1.60 -0.85; O -2.04 0.23 0.88; O 1.61 -0.66 1.50; O -1.79 0.86 -1.53; O -0.72 -1.53 2.12; Si 0.67 -1.04 2.79; Si -2.97 0.74 -0.41; Si -2.25 -1.17 1.79; Si 1.08 2.11 -2.06; Si 0.45 -2.20 -2.26; O 0.03 1.49 -3.18"}, "highest_top": {"distance_from_the_lowest_site_Å": 7.8, "film's_bonds_changed_since_then": {"broken": {"Si–O": 1}, "made": {"Si–O": 1}}, "neighbours_Å": "O 1.61, O 2.08, O 2.18, O 2.33", "guest's_Bader_charge_e": 1.72, "cell's_moment_μB": 1.0, "guest's_Hirshfeld_moment_μB": 0.93, "highest_filled_level": {"over_the_film's_valence_edge_eV": 2.72, "share_on_the_guest": 0.81}, "lowest_empty_level": {"over_the_film's_valence_edge_eV": 4.48, "share_on_the_guest": 0.84}, "film's_strain_energy_eV": 9.03, "atoms_within_3.6_Å_of_the_guest_xyz": "O 0.64 1.00 1.08; O 0.74 -1.79 0.75; O -0.41 1.15 -1.80; O -1.92 -0.61 -1.16; Si -1.43 0.11 -2.58; O 0.39 -2.52 -1.76; O -0.35 3.10 -0.17; Si 1.12 -2.96 -0.42; Si 1.64 -1.77 2.17; Si -0.90 2.73 -1.60; Si -3.16 -1.34 -0.33; O -2.95 -1.25 1.27; O 1.52 -0.46 3.07"}, "hops": [{"top_eV": 2.72, "neighbours_at_the_top_Å": "O 1.73, O 2.04, O 2.10, O 2.24, O 2.36, O 2.53", "next_site_eV": 1.76, "neighbours_there_Å": "O 1.70, O 2.20, O 2.21, O 2.32, O 2.39", "guest_moves_Å": 3.2, "film's_largest_move_Å": 1.4, "lesser_sites_passed": 3}, {"top_eV": 2.76, "neighbours_at_the_top_Å": "O 1.63, O 2.12, O 2.31, O 2.43", "next_site_eV": 2.2, "neighbours_there_Å": "O 1.62, O 2.20, O 2.29, O 2.32, O 2.49", "guest_moves_Å": 4.2, "film's_largest_move_Å": 3.9, "lesser_sites_passed": 3}, {"neighbours_at_the_top_Å": "O 1.61, O 2.08, O 2.18, O 2.33", "next_site_eV": 2.07, "neighbours_there_Å": "O 1.61, O 2.23, O 2.32, O 2.33", "guest_moves_Å": 2.7, "film's_largest_move_Å": 3.8, "lesser_sites_passed": 2}, {"top_eV": 2.42, "neighbours_at_the_top_Å": "O 1.61, O 2.41, O 2.44, O 2.46", "next_site_eV": 2.14, "neighbours_there_Å": "O 1.61, O 2.26, O 2.32, O 2.34", "guest_moves_Å": 1.2, "film's_largest_move_Å": 0.7}, {"top_eV": 2.48, "top_is": "the highest point of a pull or a band, as no saddle converged", "neighbours_at_the_top_Å": "O 1.68, O 2.22, O 2.40, O 2.52, O 2.54, O 2.55", "next_site_eV": 2.21, "neighbours_there_Å": "O 1.69, O 2.18, O 2.21, O 2.25, O 2.44, O 2.85", "guest_moves_Å": 2.0, "film's_largest_move_Å": 1.3, "lesser_sites_passed": 1}, {"top_eV": 2.6, "neighbours_at_the_top_Å": "O 1.74, O 2.10, O 2.13, O 2.17, O 2.50", "next_site_eV": 0.9, "neighbours_there_Å": "O 1.82, O 1.88, O 2.15, O 2.16, O 2.42", "guest_moves_Å": 2.9, "film's_largest_move_Å": 1.1, "lesser_sites_passed": 1}], "film's_bonds_changed_at_the_end": {"broken": {"Si–O": 2}, "made": {"Si–O": 2}}, "lasting_change_in_the_film_eV": -2.54}}}, "doubts": ["Some of these results are doubtful; see the notes after them."], "notes_on_the_results": {"doubts": ["In the single step over the highest top in cell 1, one of the film's atoms moves 1.3 Å, and the guest only 0.2 Å. That may be what frees the guest, or a lower chain may avoid it.", "At the highest top in cell 2, the state in r²SCAN, r²SCAN+rVV10, HSE06 and DD-PBE0 has a moment of about 3 μB, but the structure was found with 1.", "At the highest top in cell 2, the program questions the state or energy in r²SCAN, r²SCAN+rVV10, PBEsol, HSE06 and DD-PBE0 (changed_orbitals).", "At the highest top in cell 3, the state in r²SCAN, r²SCAN+rVV10, PBEsol, HSE06 and DD-PBE0 has a moment of about 3 μB, but the structure was found with 1.", "In cell 3 the single points put the barrier far from the search's own, so an electronic state probably differs.", "In cell 4 the guest leaves the film damaged, so a lower way probably exists, which may be a collective one."]}, "run_times": ["further relaxations at one charge, in r²SCAN at the searches' cutoff, in our DFT code, 4 runs (109 atoms): 138 to 169 s each on one H200.", "a stretch of the search for hops, in r²SCAN at the searches' cutoff, in our DFT code, 8 runs (109 atoms): 1,267 to 3,827 s each on one H200.", "searches for saddles and their ends with a learned potential, and not DFT, 10 runs (109 atoms): 542 to 763 s each on one shared H100.", "saddles from proposed paths, in r²SCAN at the searches' cutoff, in our DFT code, 3 runs (109 atoms): 314 to 625 s each on one H200.", "bands that could complete a lower chain, in r²SCAN at the searches' cutoff, in our DFT code, 3 runs (109 atoms): 41 to 216 s each on one H100.", "a stretch of the search for hops, in r²SCAN at the searches' cutoff, in our DFT code, 8 runs (109 atoms): 1,212 to 4,228 s each on one H100.", "relaxations of the film with the guest taken out, in r²SCAN at the searches' cutoff, in our DFT code, 6 runs (108 atoms): 135 to 371 s each on 4 vCPUs (AMD EPYC, AMD EPYC 9755).", "single points in r²SCAN, with the search for lower states, in our DFT code, 15 runs (108 to 109 atoms): 117 to 816 s each on 8 vCPUs (AMD EPYC, AMD EPYC 9755).", "saddles from proposed paths, in r²SCAN at the searches' cutoff, in our DFT code (109 atoms): 478 s on one H100.", "single points in r²SCAN, then r²SCAN+rVV10, then PBEsol, with the search for lower states, in our DFT code, 9 runs (109 atoms): 172 to 315 s each on 8 vCPUs (AMD EPYC, AMD EPYC 9755).", "single points in HSE06, then DD-PBE0, with the search for lower states, in our DFT code, 5 runs (109 atoms): 27 to 46 s each on one H100.", "single points in HSE06, then DD-PBE0, with the search for lower states, in our DFT code, 4 runs (109 atoms): 26 to 53 s each on one H200.", "a stretch of the search for hops, in r²SCAN at the searches' cutoff, in our DFT code, 6 runs (109 atoms): 7,392 to 8,899 s each on 16 vCPUs (AMD EPYC, Intel Xeon, Intel Xeon 6975P-C)."]}